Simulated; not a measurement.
{"formula": "Ru3Sn7", "space_group": "Im-3m", "property": "relaxed structure and ground state", "method": {"name": "MS2", "program": "VASP 6.6.1", "in_general": "The crystal is relaxed with density functional theory in VASP, a plane-wave PAW code, using MS2, a meta-GGA functional, with spin. DFT starts from a learned potential's guess (PET-MAD or PET-OMat) where that lies near the starting structure, and from the starting structure too where the guess goes far. A few collinear magnetic orders are tried wherever a moment survives, and the relaxation keeps the starting symmetry unless such an order lowers it. All this is at 0 K, for perfectly ordered crystals, without zero-point energy, spin–orbit coupling, a Hubbard U or long-range dispersion forces. VASP gives the energies, forces and stresses, and our own optimiser moves the atoms and the cell, with the stress corrected for the finite cutoff. In our tests, runs on one structure settled in states up to 0.17 eV per atom apart, and volumes were up to 8% too small."}, "values": {"volume_Å3_per_atom": 20.36, "density_g_per_cm3": 9.25, "formation_energy_eV_per_atom": -0.263, "band_gap_eV": 0.0, "magnetic_order": "none"}, "structure": {"cell": {"a": 9.339}, "sites": [["Ru", "12e", 0.3455, 0, 0], ["Sn", "12d", 0.25, 0, 0.5], ["Sn", "16f", 0.1608, 0.1608, 0.1608]], "relaxed_in": "MS2", "starting_structure": "a measured one from the Crystallography Open Database", "before_relaxation": {"space_group": "Im-3m", "cell": {"a": 9.353}, "sites": [["Ru", "12e", 0.3451, 0, 0], ["Sn", "12d", 0.25, 0, 0.5], ["Sn", "16f", 0.1611, 0.1611, 0.1611]]}}, "measured": ["Measured at an unlisted temperature: a = 9.353 Å (Eriksson and Lanner, Acta Crystallographica E, 2001; COD 2200583). The relaxed volume is 0.5% smaller. In the measured cell, the relaxed fractional coordinates put every atom within 0.01 Å of its measured place."], "notes_on_the_results": {"notes": ["Relaxed Ru₃Sn₇: space group Im-3m, 20 atoms in the primitive cell, 20.36 Å³ per atom, 9.25 g/cm³", "Neighbours: Ru has 8 Sn at 2.74 Å and 1 Ru at 2.89 Å. Sn1 has 4 Ru at 2.74 Å and 4 Sn at 3.30 Å. Sn2 has 3 Ru at 2.74 Å and 4 Sn (1 at 2.89 and 3 at 3.00 Å).", "Formation energy: −0.263 eV per atom, from hcp Ru (space group P6_3/mmc) and white Sn (space group I4_1/amd; MS2 puts this form 43 meV per atom lower than grey Sn).", "Magnetism: no moments. No lower state came from starting with parallel spins.", "Band gap (MS2): none, so it is a metal. The density of states at the Fermi level, averaged over about 0.1 eV, is 0.41 per eV per atom."]}, "run_times": {"this_calculation": ["VASP, MS2 single point, 4 runs (20 atoms): from 12 min (3×3×3 k-mesh, spin-polarised, light settings) to 32 min (4×4×4 k-mesh, spin-polarised, light settings) on 4 vCPUs, summing to 76 min.", "VASP, MS2 single point (20 atoms, 5×5×5 k-mesh): 6.7 min on 16 vCPUs (AMD EPYC).", "The learned potential PET-OMat, finite-difference Hessian to precondition DFT's relaxation (20 atoms): 7 s on 4 vCPUs (Intel Xeon).", "VASP, MS2 relaxation (20 atoms, 3×3×3 k-mesh, 4 steps): 12 min on 16 vCPUs (Intel Xeon).", "VASP, MS2 single point with band energies (20 atoms, 5×5×5 k-mesh, bands at 32 k-points): 21 min on 16 vCPUs (AMD EPYC).", "Together these used 15 vCPU-hours."]}}